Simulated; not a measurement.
{"title": "Next cycle's ligand exchange, on β-Si₃N₄(0001) with 6.0 NH₂ and 6.0 NH per nm²: first TaCl₅ binds at N–H and loses Cl as HCl; then NH₃ replaces the grafted group's Cl with NH₂, releasing HCl (four times); and in this step WF₆ binds at the grafted group's N–H and loses F as HF", "sort": "next cycle's ligand exchange", "process": "Steps of this sort occur in a precursor's half-cycle of atomic layer deposition. These molecules and this surface are one of many combinations that were calculated for comparison, and need not be a working process.", "equation": "Ta–N–H* + WF₆ → Ta–N–WF₅* + HF", "notation": "A star marks what is bound to the surface. The atoms before a grafted atom count the surface's hydrogens that its ligands have taken, and it may be bonded to more.", "surface": "β-Si₃N₄(0001) with 6.0 NH₂ and 6.0 NH per nm², carrying the product of N–H* + TaCl₅ → N–TaCl₄* + HCl, and then of N–TaCl₄* + NH₃ → N–TaCl₃(NH₂)* + HCl, and then of N–TaCl₃(NH₂)* + NH₃ → N–TaCl₂(NH₂)₂* + HCl, and then of N–TaCl₂(NH₂)₂* + NH₃ → N–TaCl(NH₂)₃* + HCl, and then of N–TaCl(NH₂)₃* + NH₃ → N–Ta(NH₂)₄* + HCl. Its Ta atom is bonded to one NH of the face's own", "molecules": ["TaCl₅, tantalum pentachloride", "NH₃, ammonia", "WF₆, tungsten hexafluoride", "HF, hydrogen fluoride"], "series": [{"series": "on β-Si₃N₄(0001) with 6.0 NH₂ and 6.0 NH per nm², at a grafted M–NH₂: WF₆ binds at N–H and loses F as HF", "what_changes": "the hydroxide or amide that is grafted beneath", "here": "Ta(NH₂)₄"}], "method": {"slab": "The slab was cut from the bulk crystal, with five atomic planes. Its lowest layers are held at the bulk's places, and their cut bonds are capped with H. Its top was annealed with the learned potential PET-MAD-S 1.6, and r²SCAN+rVV10 then chose among several forms. The cell has r²SCAN+rVV10's own lattice constants. The crystal's own narrow channels run straight through the slab, to its held back. For this record DFT relaxed all but the 60 held atoms of the slab's 171 (TaSi₄₅N₇₃H₅₂), in a periodic cell of 13.16 by 13.16 Å at 120° (1.50 nm²) that is 30 Å high. Any DFT that went into making the slab beforehand, as for its lattice constants, was done in our DFT code, another plane-wave PAW code.", "dft": "Plane-wave PAW DFT in VASP 6.6.1, with a cutoff of 500 eV, the Γ point alone, Gaussian smearing of 0.01 eV and a dipole correction. Each gas is one molecule in a box, at the same cutoff. The PAW datasets are VASP's F_GW_new, H_GW, N_GW_new, Si, Ta_sv_GW and W_sv_GW, whose projectors are applied in real space on slabs. Structures were converged on r²SCAN+rVV10's own forces, to 0.03 eV/Å unless a doubt says otherwise, by our optimiser, in which a learned potential only chooses the next point. Each energy is then a single point from a fresh start, with its total moment held at a whole number. Where a closed shell on a slab had orbitals that polarise easily, or a narrow gap, a start with opposed moments was tried too, and a triplet if that won, if the gap was narrow or, in r²SCAN+rVV10, if one atom had filled and empty levels close together. A molecule with a small gap was tried at other total moments. Other methods began from r²SCAN+rVV10's moments, and on a slab kept an open shell's total. The lowest state is given, and that search can miss a lower one. The values in HSE06-D3(BJ), rev-vdW-DF2 and RPBE are such single points on r²SCAN+rVV10's structures, and not those methods' own minima or saddles. RPBE has no dispersion term, so can put a state that dispersion binds, as it does a large adsorbed molecule, far too high. Short launches in RPBE start each run, seed its spins, and print the charges of r²SCAN+rVV10's orbitals, which they then hold still. Their energies and forces, of which VASP can warn, aren't used.", "search": "Paths were searched with the potential PET-MAD (PET-MAD-S 1.6, learned from r²SCAN without spin), with D3(BJ) added. From 24 choices of reacting atoms it relaxed 224 poses with the bonds half made, tried to climb from 37 of them to saddles, and drove the bonds from 20 other starts, and found 49 paths, repeats included. The choices were of these sorts: at an NH₂ bonded to one Ta, with that group's own hydrogen; at an NH₂ bonded to one Ta, with the proton brought to an NH₂ bonded to one Ta; at an NH₂ bonded to one Ta, with the proton brought to an NH bonded to one Si and one Ta. A second learned potential made 192 further searches for saddles and relaxed 200 poses of the adsorbed gas. The path that is given began as the second potential's proposal. 8 of the lowest paths were then tried in DFT. The record gives one that runs downhill from the gas if there is one, and otherwise the lowest, preferring those without side reactions. Each saddle has a negative curvature in DFT, and was followed down on both sides. A lower path, or another reaction altogether, may exist. Any barrier between the gas and the path's start wasn't searched for in DFT.", "zero_point_terms": "They are harmonic, from the vibrations of 14 atoms at and around the reacting bonds, with all the others held. Each is for r²SCAN+rVV10's own states, and needn't suit a method whose value is between others. DFT's are from central differences of 0.03 Å, which soften the turning of an X–H, so that a free H₂'s or HF's reads up to about 200i cm⁻¹. "}, "known_errors": ["This sort of step missed our check against measurements. Against 4 measured apparent activation energies, of silanes with silica's OH and of water with Al–CH₃, with zero-point terms added, r²SCAN+rVV10 was off by 0.27 eV on average (31% of their mean size), and too low in 2. On the same structures the error was 0.26 eV (30%) in HSE06-D3(BJ), 0.28 eV (33%) in rev-vdW-DF2, 0.48 eV (56%) in RPBE. Of 5 differences over 0.3 eV between those cases, r²SCAN+rVV10 had the right sign in 3, and was off by 0.45 eV (55%) on average. One reference was measured in supercritical CO₂, and one is our slope through two measured rates. No barrier of a metal precursor, or on a nitride, was checked. As a rough test of energies, one molecule's ligand exchanges in r²SCAN+rVV10 released this share of a whole cycle's measured heat, which includes the film's condensation: 72% for Al₂O₃. These checks, and any counts of repeated searches, are from calculations in our DFT code, another code. On our DFT code's structures for 81 cases, VASP's barriers and energies differed from that code's by a mean 0.016 eV in r²SCAN+rVV10 (1.4% of their mean size), by 0.009 eV or less in HSE06-D3(BJ) and RPBE (under 1%), and by 0.031 eV in rev-vdW-DF2 (3%). In the 38 quickest of 64 cases that were repeated whole, r²SCAN+rVV10's values differed by a median 0.013 eV (1%). But three of those searches ended with another path or site, and had values up to fourfold, or 1.5 eV, apart.", "In 97 random steps of this kind, searched with one potential, a second search with twice the tries found a path more than 0.1 eV lower, or one with no barrier, in 16, where barriers averaged 0.9 eV. Three slower ones hadn't ended, and neither search can find a mechanism that wasn't among its routes.", "In our DFT code, a finer k-mesh moved barriers and reaction energies by under 0.01 eV on average (under 1%), and by 0.17 eV at most.", "Energies are electronic ones, extrapolated to no smearing, with no zero-point, thermal or entropy terms and no spin–orbit coupling. They hold for this slab and coverage, and the slab's size wasn't varied for this case."], "reacting_bonds": {"site_and_mechanism": "at an NH₂ bonded to one Ta, with the proton brought to an NH₂ bonded to one Ta (as the search began, since a pair that it drew together doesn't meet on the path)", "bonds_to_form": ["W172–N160"], "bonds_to_break": ["N160–H161", "W172–F174"], "pairs_that_the_search_drew_together": ["H161–F174", "H161–N163"]}, "outcome": "One saddle was found on the path.", "values": [{"quantity": "barrier", "definition": "The energy of the saddle less that of the path's start.", "eV": {"r²SCAN+rVV10": 1.28, "HSE06-D3(BJ)": 1.27, "rev-vdW-DF2": 1.21, "RPBE": 1.22}, "agreement": "The slab's 3 methods with dispersion span 0.07 eV, or 5% of r²SCAN+rVV10's value.", "zero_point_term_to_add_eV": {"r²SCAN+rVV10": -0.15}}, {"quantity": "saddle's energy from the gas", "definition": "The energy of the saddle less that of the reactants apart. It's negative where the saddle lies below the gas's level.", "eV": {"r²SCAN+rVV10": -0.35, "HSE06-D3(BJ)": -0.2, "rev-vdW-DF2": -0.09, "RPBE": 1.1}, "agreement": "The slab's 3 methods with dispersion agree on the sign, and span 0.26 eV, or 74% of r²SCAN+rVV10's value. RPBE, without dispersion, has the opposite sign to r²SCAN+rVV10.", "zero_point_term_to_add_eV": {"r²SCAN+rVV10": -0.04}}, {"quantity": "reverse barrier", "definition": "The energy of the saddle less that of the path's end.", "eV": {"r²SCAN+rVV10": 0.72, "HSE06-D3(BJ)": 0.88, "rev-vdW-DF2": 0.76, "RPBE": 0.98}, "agreement": "The slab's 3 methods with dispersion span 0.16 eV, or 22% of r²SCAN+rVV10's value.", "zero_point_term_to_add_eV": {"r²SCAN+rVV10": -0.04}}, {"quantity": "adsorption energy", "definition": "The energy of the path's start less that of the reactants apart. It's negative where the gas binds, before it reacts. Only places near the reacting sites were searched.", "eV": {"r²SCAN+rVV10": -1.63, "HSE06-D3(BJ)": -1.47, "rev-vdW-DF2": -1.3, "RPBE": -0.11}, "agreement": "The slab's 3 methods with dispersion agree on the sign, and span 0.33 eV, or 20% of r²SCAN+rVV10's value. RPBE, without dispersion, has the same sign as r²SCAN+rVV10.", "zero_point_term_to_add_eV": {"r²SCAN+rVV10": 0.12}}, {"quantity": "reaction energy", "definition": "The energy of the products apart less that of the reactants apart. It's negative where the step releases energy. The surface after was relaxed from this path's end, and may not be in its lowest form.", "eV": {"r²SCAN+rVV10": -0.67, "HSE06-D3(BJ)": -0.76, "rev-vdW-DF2": -0.49, "RPBE": 0.31}, "agreement": "The slab's 3 methods with dispersion agree on the sign, and span 0.27 eV, or 40% of r²SCAN+rVV10's value. RPBE, without dispersion, has the opposite sign to r²SCAN+rVV10.", "zero_point_term_to_add_eV": {"r²SCAN+rVV10": -0.07}}, {"quantity": "reaction energy before anything leaves", "definition": "The energy of the path's end less that of the reactants apart.", "eV": {"r²SCAN+rVV10": -1.07, "HSE06-D3(BJ)": -1.08, "rev-vdW-DF2": -0.85, "RPBE": 0.13}, "agreement": "The slab's 3 methods with dispersion agree on the sign, and span 0.23 eV, or 21% of r²SCAN+rVV10's value. RPBE, without dispersion, has the opposite sign to r²SCAN+rVV10.", "zero_point_term_to_add_eV": {"r²SCAN+rVV10": 0.0}}, {"quantity": "desorption energy of what leaves", "definition": "The energy of the products apart less that of the path's end. It includes the surface's relaxation afterwards, and no barrier to it was searched for.", "eV": {"r²SCAN+rVV10": 0.4, "HSE06-D3(BJ)": 0.33, "rev-vdW-DF2": 0.36, "RPBE": 0.19}, "agreement": "The slab's 3 methods with dispersion agree on the sign, and span 0.07 eV, or 18% of r²SCAN+rVV10's value. RPBE, without dispersion, has the same sign as r²SCAN+rVV10.", "zero_point_term_to_add_eV": {"r²SCAN+rVV10": -0.07}}], "rate_constants": {"about": "log₁₀ of rates in s⁻¹ over one saddle at one site, by harmonic transition-state theory. Each takes its method's energies, and r²SCAN+rVV10's quantum vibrations of the atoms that the zero-point terms cover, with those under 50 cm⁻¹ raised to that. The spread is that of the methods with dispersion. It isn't the whole error, since tunnelling, other paths, anharmonic motion and the other atoms' entropy are left out. None is given where a barrier is too low for the theory, or from a molecule that the method binds by under 3kT. They haven't been checked against measurements, and aren't rates of growth or etching.", "tables": [{"of": "From the gas over the saddle. It's for a free site and an ideal gas at 1 Torr, and holds while adsorbed molecules mostly desorb again. None is given where they would mostly fill the site.", "rates": [{"celsius": 200, "log10_per_second": {"r²SCAN+rVV10": null, "HSE06-D3(BJ)": null, "rev-vdW-DF2": 0.5, "RPBE": -12.2}}, {"celsius": 300, "log10_per_second": {"r²SCAN+rVV10": 2.5, "HSE06-D3(BJ)": 1.2, "rev-vdW-DF2": 0.3, "RPBE": -10.2}, "spread_in_decades": 2.2}, {"celsius": 400, "log10_per_second": {"r²SCAN+rVV10": 2.1, "HSE06-D3(BJ)": 0.9, "rev-vdW-DF2": 0.1, "RPBE": -8.8}, "spread_in_decades": 2.0}]}, {"of": "From the path's start over the saddle. The molecule can desorb instead, so this doesn't rank gases by how readily they react.", "rates": [{"celsius": 100, "log10_per_second": {"r²SCAN+rVV10": -2.2, "HSE06-D3(BJ)": -2.1, "rev-vdW-DF2": -1.2, "RPBE": null}, "spread_in_decades": 1.0}, {"celsius": 200, "log10_per_second": {"r²SCAN+rVV10": 1.1, "HSE06-D3(BJ)": 1.2, "rev-vdW-DF2": 1.8, "RPBE": null}, "spread_in_decades": 0.7}, {"celsius": 300, "log10_per_second": {"r²SCAN+rVV10": 3.2, "HSE06-D3(BJ)": 3.3, "rev-vdW-DF2": 3.9, "RPBE": null}, "spread_in_decades": 0.7}, {"celsius": 400, "log10_per_second": {"r²SCAN+rVV10": 4.7, "HSE06-D3(BJ)": 4.8, "rev-vdW-DF2": 5.3, "RPBE": null}, "spread_in_decades": 0.6}]}, {"of": "Backwards from the path's end over the saddle. The molecule can desorb instead, so this doesn't rank gases by how readily they react.", "rates": [{"celsius": 100, "log10_per_second": {"r²SCAN+rVV10": 2.7, "HSE06-D3(BJ)": 0.5, "rev-vdW-DF2": 2.2, "RPBE": -0.8}, "spread_in_decades": 2.2}, {"celsius": 200, "log10_per_second": {"r²SCAN+rVV10": 4.6, "HSE06-D3(BJ)": 2.8, "rev-vdW-DF2": 4.2, "RPBE": null}, "spread_in_decades": 1.8}, {"celsius": 300, "log10_per_second": {"r²SCAN+rVV10": 5.8, "HSE06-D3(BJ)": 4.4, "rev-vdW-DF2": 5.5, "RPBE": null}, "spread_in_decades": 1.4}, {"celsius": 400, "log10_per_second": {"r²SCAN+rVV10": 6.7, "HSE06-D3(BJ)": 5.4, "rev-vdW-DF2": 6.4, "RPBE": null}, "spread_in_decades": 1.3}]}]}, "notes": ["A separate search over sites and conformers found no product of this equation alone that lies more than 0.05 eV below this path's.", "HSE06-D3(BJ)'s exact exchange is on VASP's coarser grid (PRECFOCK = Fast). "], "states": {"about": "All of these are r²SCAN+rVV10's, unless a key names another method. An atom's number is its place in the cell, and a bonded neighbour is any atom within about 1.3 times the sum of the covalent radii, which at a saddle can be a mere contact. Energies count from the surface before the step, with any arriving gas far away. An imaginary wavenumber is from DFT's curvature along a direction that the optimiser's model gave, so its size is roughly a lower limit. Stiff vibrations are the harmonic ones above 1300 cm⁻¹, of the atoms around the reacting bonds alone. A slab's gap and edges are those of the whole thin slab at its k-points, surface states and underside included, so they aren't the material's own. Where a molecule has no bound empty level, its LUMO is a state of its box. The dipole is the whole cell's, and is positive where its positive end is on top. Bader's charges are from VASP's smooth valence density, in basins that critic2 found, and in tests lay up to 0.23 e from those of our DFT code (about 6% of Si's, and 10% of H's). ", "in_order": [{"state": "the surface before the step", "is": "a minimum", "lengths_Å": {"N160–H161": 1.01, "H161–N163": 3.74}, "stiff_vibrations_per_cm": [1519, 1543, 3457, 3524, 3557, 3633], "bonded_neighbours_Å": {"N160": "H161 1.01, H162 1.01, Ta159 2.00", "H161": "N160 1.01", "N163": "H165 1.01, H164 1.02, Ta159 2.03"}, "bader_charges_e": {"N160": -1.39, "H161": 0.42, "N163": -1.39}, "gap_eV": {"r²SCAN+rVV10": 3.38, "HSE06-D3(BJ)": 4.1}, "band_edges_from_the_vacuum_eV": {"r²SCAN+rVV10": {"highest_filled": -4.36, "lowest_empty": -0.98}, "HSE06-D3(BJ)": {"highest_filled": -4.96, "lowest_empty": -0.86}}, "dipole_e_Å": 0.66}, {"state": "the arriving gas", "is": "a molecule of WF₆", "lengths_Å": {"W172–F174": 1.84}, "bonded_neighbours_Å": {"W172": "F173 1.84, F174 1.84, F177 1.84, F176 1.84, F175 1.84, F178 1.84", "F174": "W172 1.84"}, "bader_charges_e": {"W172": 3.44, "F174": -0.57}, "homo_lumo_gap_eV": {"r²SCAN+rVV10": 5.91, "HSE06-D3(BJ)": 7.31}}, {"state": "the path's start", "is": "a minimum", "energy_eV": -1.63, "lengths_Å": {"W172–N160": 2.19, "N160–H161": 1.02, "W172–F174": 1.89, "H161–F174": 2.1, "H161–N163": 2.84}, "stiff_vibrations_per_cm": [1548, 1555, 3159, 3463, 3554, 3558], "bonded_neighbours_Å": {"N160": "H161 1.02, H162 1.02, W172 2.19, Ta159 2.21", "H161": "N160 1.02", "N163": "H165 1.01, H164 1.03, Ta159 1.96", "W172": "F175 1.87, F174 1.89, F176 1.90, F177 1.91, F173 1.92, F178 2.16, N160 2.19, N169 2.22", "F174": "W172 1.89"}, "bader_charges_e": {"N160": -1.32, "H161": 0.47, "N163": -1.4, "W172": 3.26, "F174": -0.62, "sum over the atoms from the gas": -0.57}, "gap_eV": {"r²SCAN+rVV10": 0.93, "HSE06-D3(BJ)": 1.84}, "dipole_e_Å": -0.02, "other_bonds_since_the_reactants": "Ta159–F178 and N169–W172 formed"}, {"state": "the saddle", "is": "a saddle", "energy_eV": -0.35, "lengths_Å": {"W172–N160": 2.02, "N160–H161": 1.35, "W172–F174": 2.5, "H161–F174": 1.09, "H161–N163": 3.2}, "angles_deg": {"H161–N160–W172": 84, "F174–W172–N160": 61}, "imaginary_wavenumber_per_cm": 394, "stiff_vibrations_per_cm": [1549, 1681, 3153, 3494, 3546], "bonded_neighbours_Å": {"N160": "H162 1.02, H161 1.35, W172 2.02, Ta159 2.15", "H161": "F174 1.09, N160 1.35", "N163": "H165 1.01, H164 1.03, Ta159 1.96", "W172": "F175 1.85, F173 1.89, F177 1.90, F176 1.91, F178 2.02, F174 2.50, N160 2.02, N169 2.20", "F174": "H161 1.09, W172 2.50"}, "bader_charges_e": {"N160": -1.41, "H161": 0.66, "N163": -1.4, "W172": 3.2, "F174": -0.75}, "gap_eV": {"r²SCAN+rVV10": 0.86, "HSE06-D3(BJ)": 1.75}, "dipole_e_Å": -0.06, "other_bonds_since_the_reactants": "Ta159–F178 and N169–W172 formed"}, {"state": "the path's end", "is": "a minimum", "energy_eV": -1.07, "lengths_Å": {"W172–N160": 1.9, "N160–H161": 1.82, "W172–F174": 3.83, "H161–F174": 0.95, "H161–N163": 2.78}, "stiff_vibrations_per_cm": [1563, 3031, 3418, 3482, 3548], "bonded_neighbours_Å": {"N160": "H162 1.02, W172 1.90, Ta159 2.19", "H161": "F174 0.95", "N163": "H165 1.01, H164 1.04, Ta159 1.95", "W172": "F175 1.87, F176 1.87, F177 1.87, F173 1.91, F178 2.13, N160 1.90, N169 2.19", "F174": "H161 0.95"}, "bader_charges_e": {"N160": -1.36, "H161": 0.76, "N163": -1.42, "W172": 3.15, "F174": -0.81}, "gap_eV": {"r²SCAN+rVV10": 1.3, "HSE06-D3(BJ)": 2.21}, "dipole_e_Å": 0.11, "other_bonds_since_the_reactants": "Ta159–F178 and N169–W172 formed"}, {"state": "the surface after the step", "is": "a minimum", "lengths_Å": {"W172–N160": 1.88}, "stiff_vibrations_per_cm": [1553, 3077, 3508, 3564], "bonded_neighbours_Å": {"N160": "H162 1.02, W172 1.88, Ta159 2.17", "N163": "H165 1.01, H164 1.04, Ta159 1.95", "W172": "F175 1.87, F176 1.88, F177 1.88, F173 1.93, F178 2.14, N160 1.88, N169 2.19"}, "bader_charges_e": {"N160": -1.31, "N163": -1.43, "W172": 3.13}, "gap_eV": {"r²SCAN+rVV10": 1.64, "HSE06-D3(BJ)": 2.57}, "band_edges_from_the_vacuum_eV": {"r²SCAN+rVV10": {"highest_filled": -5.12, "lowest_empty": -3.48}, "HSE06-D3(BJ)": {"highest_filled": -5.72, "lowest_empty": -3.15}}, "dipole_e_Å": 0.03, "other_bonds_since_the_reactants": "Ta159–F178 and N169–W172 formed"}, {"state": "the leaving gas", "is": "a molecule of HF", "lengths_Å": {"H161–F174": 0.92}, "stiff_vibrations_per_cm": [4051], "bonded_neighbours_Å": {"H161": "F174 0.92", "F174": "H161 0.92"}, "bader_charges_e": {"H161": 0.76, "F174": -0.76}, "homo_lumo_gap_eV": {"r²SCAN+rVV10": 9.72, "HSE06-D3(BJ)": 10.73}}]}, "structures": {"about": "Positions in Å of the reacting groups and the atoms that hold them, with the vacuum along +z. The slab is periodic in its plane, so two bonded atoms may be printed a cell apart. The minima and saddles are r²SCAN+rVV10's.", "the path's start": "Ta159 2.13 9.08 16.34; N160 2.62 8.15 18.29; H161 3.60 8.03 18.51; H162 2.15 8.55 19.10; N163 3.78 10.12 16.60; H164 4.13 10.76 15.87; H165 4.31 10.25 17.45; N169 0.54 7.74 17.00; W172 1.80 6.16 17.91; F173 0.09 5.41 17.48; F174 3.65 5.95 18.26; F175 1.80 4.73 19.11; F176 0.87 6.85 19.42; F177 2.19 4.81 16.62; F178 2.68 7.05 16.15", "the saddle": "Ta159 2.22 9.03 16.33; N160 2.89 7.92 18.05; H161 3.96 7.13 17.84; H162 2.71 8.35 18.95; N163 3.91 10.01 16.45; H164 4.21 10.74 15.78; H165 4.53 10.02 17.26; N169 0.50 7.79 16.97; W172 1.83 6.22 17.77; F173 0.16 5.37 17.59; F174 4.32 6.15 17.54; F175 2.53 5.26 19.19; F176 0.91 6.93 19.29; F177 2.29 4.66 16.80; F178 2.43 6.85 15.95", "the path's end": "Ta159 2.36 9.04 16.32; N160 3.29 8.05 18.05; H161 4.95 7.66 17.41; H162 3.61 8.42 18.94; N163 4.03 10.05 16.33; H164 4.24 10.81 15.65; H165 4.73 10.05 17.07; N169 0.85 7.78 17.34; W172 2.36 6.39 18.10; F173 1.17 5.21 17.19; F174 5.87 7.62 17.19; F175 3.32 6.09 19.68; F176 1.03 6.34 19.42; F177 3.60 5.13 17.48; F178 2.68 6.92 16.07"}, "run_times": ["search for the lowest product with the learned potential PET-MAD and D3(BJ), 6 runs (165 to 178 atoms): 679 to 1,409 s each on 16 vCPUs (AMD EPYC, Intel Xeon).", "first guesses at the step's saddles with the learned potential PET-MAD and D3(BJ), 6 runs (165 to 178 atoms): 619 to 1,148 s each on 16 vCPUs (AMD EPYC, Intel Xeon).", "relaxations with a learned potential, and not DFT, 7 runs (163 to 178 atoms): 26 to 65 s each on one shared H100.", "checks of the proposed structures with the learned potential PET-MAD and D3(BJ), 7 runs (165 to 178 atoms): 49 to 525 s each on 8 vCPUs (AMD EPYC, Intel Xeon).", "r²SCAN+rVV10 relaxation in VASP, with the learned potential PET-MAD choosing the steps (159 atoms): 1,488 s on 16 vCPUs (AMD EPYC).", "r²SCAN+rVV10 single point in VASP, after a rough start in RPBE, 40 runs (159 to 178 atoms): 297 to 1,496 s each on 32 vCPUs (AMD EPYC, Intel Xeon).", "r²SCAN+rVV10 relaxation of a molecule in VASP, with the learned potential PET-MAD choosing the steps, 4 runs (2 to 7 atoms): 104 to 1,359 s each on 8 vCPUs (AMD EPYC).", "r²SCAN+rVV10 single point of a molecule in VASP, after a rough start in RPBE, 4 runs (2 to 7 atoms): 120 to 684 s each on 8 vCPUs (AMD EPYC).", "r²SCAN+rVV10 relaxation in VASP, with the learned potential PET-MAD choosing the steps, 36 runs (163 to 178 atoms): 318 to 3,266 s each on 32 vCPUs (AMD EPYC, Intel Xeon).", "search for the step's paths with the learned potential PET-MAD and D3(BJ) (178 atoms): 10,301 s on 16 vCPUs (AMD EPYC).", "searches for saddles and their ends with a learned potential, and not DFT, 3 runs (178 atoms): 49 to 355 s each on one shared H100.", "turning groups about their bonds, with no energies: 4 s on 4 vCPUs (AMD EPYC).", "r²SCAN+rVV10 search for saddles and their ends in VASP, with the learned potential PET-MAD choosing the steps (178 atoms): 85,443 s on 32 vCPUs (AMD EPYC).", "rev-vdW-DF2 single point of a molecule in VASP, after a rough start in RPBE, 2 runs (2 to 7 atoms): 32 to 128 s each on 8 vCPUs (AMD EPYC, Intel Xeon).", "RPBE single point of a molecule in VASP, after a rough start in RPBE, 2 runs (2 to 7 atoms): 14 to 72 s each on 8 vCPUs (AMD EPYC, Intel Xeon).", "HSE06-D3(BJ) single point of a molecule in VASP, after a rough start in RPBE, 2 runs (2 to 7 atoms): 19 to 55 s each on 8 vCPUs (AMD EPYC, Intel Xeon).", "rev-vdW-DF2 single point in VASP, after a rough start in RPBE, 5 runs (171 to 178 atoms): 395 to 1,295 s each on 16 vCPUs (AMD EPYC, Intel Xeon).", "RPBE single point in VASP, after a rough start in RPBE, 5 runs (171 to 178 atoms): 476 to 1,237 s each on 16 vCPUs (AMD EPYC, Intel Xeon).", "HSE06-D3(BJ) single point in VASP, after a rough start in RPBE, 5 runs (171 to 178 atoms): 956 to 2,284 s each on 32 vCPUs (AMD EPYC, Intel Xeon).", "r²SCAN+rVV10 force constants by finite differences in VASP, 5 runs (171 to 178 atoms): 5,471 to 16,999 s each on 32 vCPUs (AMD EPYC, Intel Xeon).", "r²SCAN+rVV10 force constants by finite differences in VASP, 2 runs (2 to 7 atoms): 247 to 1,571 s each on 8 vCPUs (AMD EPYC, Intel Xeon)."]}